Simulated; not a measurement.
{"film": "amorphous In–Ga–Zn oxide (In:Ga:Zn = 4:1:1)", "defect": "one H in an oxygen vacancy", "method": "Plane-wave PAW DFT in VASP 6.6.1, with the potentials In_d, Ga_d_GW, Zn, O and H, at 450 eV, in a periodic amorphous cell of about 72 metal atoms, made self-consistent at the one k-point (¼, ¼, ¼). Each run begins with a rough one in PBEsol, which in a charged cell gives a BRMIX warning, as it starts from neutral atoms. Every run is a single point at a structure that r²SCAN relaxed in our DFT code, in a cell that a learned potential had quenched. A defect's structure is a minimum from a search about one site. It needn't be the lowest there, nor its charge the stable one. The cell has one defect for about 100 O, and a uniform background cancels any charge. Its O are matched to the perfect film's by the least movement, which also names any vacant site, and a distance from the defect is from the nearest of that site and its H. r²SCAN and LAK are meta-GGAs, and HSE06 is a screened hybrid. A quadrupole coupling, as NMR sees it, is C_Q = eQV_zz/h, where V_zz is the largest principal value in size of the electric field gradient at the nucleus, with the atoms at rest and no spin. η is that tensor's asymmetry, from 0 to 1, and near 1 the sign of C_Q means little. Q is 2.85783 for ²H, −25.58 for ¹⁷O, 772 for ¹¹⁵In, 107 for ⁷¹Ga and 122 for ⁶⁷Zn, in mb (Pyykkö, Mol. Phys. 116, 1328, 2018), the last good to 8%. The cores are frozen, so their polarisation is left out. The atoms described are any H, any hydroxyl's O, the nearest metal to any H on metal and, where electrons are trapped, the nearby metal or pair of metals whose spheres gain most s electrons in r²SCAN. Beside an H, those must also match the metals that hold the electrons in our DFT code. If that leaves no O or no metal, the most changed one is added, which is that within 4 Å whose 1s level the defect moves most, up or down. In, Ga and Zn count as bonded to O within 2.65, 2.35 and 2.5 Å, and to H within 2.45, 2.2 and 2.25, and H to O within 1.3.", "film's_making": "The film is modelled by 7 cubic, periodic and stoichiometric cells of 174 atoms, with no surface and no hydrogen of their own. A learned potential cooled each from a melt, at 10 K/ps from 1,900 to 700 K, at no pressure. 1 more of this film's cells was dropped for beginning to crystallise. r²SCAN relaxed the cells to zero pressure, though a cube keeps a shear stress of about 1 GPa, and aged them: it put a vacancy (neutral, and +2) or a proton at each O, or a hydride beside each metal atom, relaxed, undid that and relaxed again, and kept any form that was over 0.04 eV lower with no O–O or metal–metal bond. A wider search can still find lower ones. A sputtered or ALD film isn't made so, and its structure may differ.", "known_errors": "Against PySCF's r²SCAN with all electrons in 11 small molecules, the gradients at In, Ga and Zn were on average 10 to 12% too small with the usual potentials, and 2 to 4% with semicore ones, which free the next s and p shells. With either they were about 4% too small at O, and 3% too large at H. In four cells of amorphous InGaZnO₄, semicore potentials raised In's by 10%, Ga's by 9% and Zn's by 4%. No value here is corrected for that. In five defects' cells with the usual potentials, a cutoff of 600 eV or four k-points moved an element's in r²SCAN by under 1% on average. No larger cell was tried, and no second code has repeated a film.", "lab_check": "Against seven measured couplings of Zn, Ga and O in crystalline oxides and hydroxides, r²SCAN's median miss was 20%, which misses our bar of 15%, LAK's 20% and HSE06's 18%. r²SCAN's were 20 to 26% too small at three Ga, 43% at the one Zn, and up to 17% too large at three O. With semicore potentials, which we tried afterwards, its median miss was 18%. We found none at In or H, or in a film.", "series": "Quadrupole couplings: single H atoms in oxygen vacancies in amorphous In–Ga–Zn oxide (In:Ga:Zn = 4:1:1)", "cell": {"name": "cell 5, site 165", "atoms_with_no_defect": "In48 Ga12 Zn12 O102", "side_Å": 13.17, "film's_density_g/cm³": 6.37}, "charge": "+1", "hydrogen_is": "H on metal", "metals_about_the_vacant_site_in_the_perfect_film": "In4", "atoms_within_4_Å_of_the_defect_or_described_below,_by_their_numbers_in_this_cell,_xyz_in_Å": "the vacant site: 0.06 0.52 -0.11; H 173: 0.00 0.00 0.00; In 43: 1.08 -0.86 -1.35; In 17: -1.56 0.19 1.36; In 20: -0.48 2.14 -1.59; O 153: -2.20 1.79 -0.18; O 140: 0.07 0.37 -2.78; In 30: 1.20 2.34 1.62; O 138: -0.83 2.05 2.15; O 146: 2.40 2.24 -0.03; O 88: 2.73 -1.29 -0.03; O 76: -0.68 -0.86 2.92; O 124: -0.50 -2.37 -1.98; O 127: 1.84 0.61 2.51; O 85: -0.02 3.71 -0.20; O 116: -3.05 -1.05 0.53; O 141: 2.80 0.40 -2.33; O 102: 1.21 3.00 -2.65; In 25: 3.10 -0.94 2.03; In 24: -1.82 3.65 1.10; In 26: 3.92 0.90 -0.67; O 152: -2.00 2.39 -2.95", "nuclei": [{"nucleus": "²H of atom 173", "is": "an H on metal", "neighbours_(and_how_many_O_each_metal_has)": "In at 1.93 Å (5 O), In at 2.08 Å (5 O); nearest O at 2.81 and 2.84 Å", "C_Q_MHz": {"r²SCAN": 0.048, "LAK": 0.051, "HSE06": 0.05}, "η": {"r²SCAN": 0.14, "LAK": 0.12, "HSE06": 0.14}}, {"nucleus": "¹⁷O of atom 140", "is": "the most changed O within 4 Å", "neighbours_(and_how_many_O_each_metal_has)": "In at 2.14 Å (5 O), In at 2.16 Å (5 O), In at 2.21 Å (5 O), In at 2.23 Å (6 O)", "from_the_defect_Å": 2.68, "in_the_perfect_film": "In at 2.12 Å (6 O), In at 2.16 Å (6 O), In at 2.17 Å (6 O), In at 2.26 Å (5 O)", "moved_from_there_Å": 0.21, "in_the_perfect_film_in_r²SCAN": {"C_Q_MHz": 2.34, "η": 0.86}, "C_Q_MHz": {"r²SCAN": -2.54, "LAK": -2.52, "HSE06": -2.58}, "η": {"r²SCAN": 0.52, "LAK": 0.48, "HSE06": 0.53}}, {"nucleus": "¹¹⁵In of atom 43", "is": "the nearest metal to an H on metal", "neighbours": "O at 2.11, 2.14, 2.15, 2.27 and 2.35 Å; H at 1.93 Å; nearest metal In at 3.19 Å", "from_the_defect_Å": 1.93, "in_the_perfect_film": "O at 2.13, 2.15, 2.15, 2.16, 2.27 and 2.35 Å; nearest metal In at 3.17 Å", "moved_from_there_Å": 0.02, "in_the_perfect_film_in_r²SCAN": {"C_Q_MHz": 243, "η": 0.39}, "C_Q_MHz": {"r²SCAN": 240, "LAK": 238, "HSE06": 251}, "η": {"r²SCAN": 0.45, "LAK": 0.45, "HSE06": 0.44}}], "other_atoms_within_4_Å": {"columns": "the atom (and its neighbours), its distance from the defect in Å, C_Q in MHz in the perfect film in r²SCAN, the same here in r²SCAN, LAK and HSE06, and η here in r²SCAN", "rows": ["In 17 (5 O and 1 H, was 6 O) 2.08 185 248 247 263 0.30", "In 20 (5 O) 2.26 155 253 249 264 0.47", "O 153 (In4) 2.58 1.88 0.96 0.90 1.01 0.55", "In 30 (5 O, was 6 O) 2.76 -184 -189 -188 -201 0.67", "O 138 (In3Zn) 2.87 2.41 2.88 2.73 2.99 0.40", "O 146 (In3) 2.91 5.41 4.85 4.42 5.16 0.66", "O 88 (In4, was In3) 3.01 3.25 2.93 2.63 3.14 0.56", "O 76 (In3) 3.11 4.46 4.49 4.06 4.79 0.73", "O 124 (In4) 3.13 2.67 2.64 2.50 -2.79 0.97", "O 127 (In3) 3.16 5.24 5.26 4.77 5.56 0.32", "O 85 (In4Zn) 3.19 -0.96 -1.03 1.05 -1.02 0.95", "O 116 (In4) 3.28 -3.38 -3.08 -2.81 -3.29 0.20", "O 141 (In4) 3.53 -3.11 -3.05 -2.81 -3.21 0.65", "O 102 (In4) 3.73 -1.33 -1.35 -1.30 -1.38 0.52", "In 25 (5 O) 3.82 248 269 265 283 0.11", "In 24 (6 O) 3.84 -204 227 225 240 0.89", "In 26 (6 O, was 5 O) 3.92 206 214 212 224 0.89", "O 152 (In2Ga) 3.98 6.09 5.35 5.03 5.54 0.36"]}, "run_times": ["r²SCAN ground state, with core levels and field gradients, in VASP, 2 runs (174 atoms): 583 to 590 s each on 16 vCPUs (AMD EPYC).", "LAK ground state, with core levels and field gradients, in VASP (174 atoms): 620 s on 16 vCPUs (AMD EPYC).", "HSE06 ground state, with core levels and field gradients, in VASP (174 atoms): 2,586 s on 16 vCPUs (Intel Xeon)."]}